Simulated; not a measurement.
{"formula": "SiO2", "space_group": "Cmc2_1", "property": "Seebeck coefficient against doping and temperature", "of": {"carriers": "holes"}, "method": {"name": "Boltzmann equation at a constant relaxation time, on HSE06's bands with spin–orbit coupling, as our own script fitted them to its levels and r²SCAN's", "program": "The DFT code and BoltzTraP2 26.3.1", "known_error": "In our only tests with gaps over 1 eV in r²SCAN, on three oxides and TiCoSb, whose gaps reach 2.2 eV, it fell short of all 14 measured coefficients, typically by a third. Our checks add no k-points between the lines that a note describes, so a value can occasionally be off by several times what they show, above all where many bands cross near an edge, as in a supercell."}, "notes": ["Each mass is that of one parabolic band with as many holes and the same conductivity or Seebeck coefficient.", "The values without an axis are for grains of all orientations side by side.", "While one sign of carrier conducts, the coefficient depends on how the relaxation time changes with energy, and not on its length. The second set of values has scattering in proportion to the density of states, which in doped crystals missed measurements by more, nearly always falling short, and sometimes had the wrong sign.", "Doping only moves the Fermi level in the static crystal's bands, which is crude at 10²¹ per cm³. Phonon drag and polarons are left out, and whether the crystal can be so doped or so heated isn't calculated.", "The remaining notes are on the crystal's structure and ground state.", "The gap in r²SCAN is typically 20 to 30% too narrow, by our tests."], "caution": "Some of these results are doubtful; see the notes after them.", "values": {"net_doping_per_cm3": [1e+18, 1e+19, 1e+20, 1e+21], "seebeck_coefficient_microvolt_per_K": {"300 K": [702, 504, 307, 124], "600 K": [768, 570, 372, 176], "900 K": [809, 610, 412, 216]}, "seebeck_coefficient_with_scattering_by_density_of_states_microvolt_per_K": {"300 K": [670, 472, 275, 88], "600 K": [737, 538, 340, 144], "900 K": [779, 581, 383, 187]}, "seebeck_coefficient_by_axis_microvolt_per_K": {"a": {"300 K": [692, 494, 298, 128], "600 K": [764, 565, 367, 171], "900 K": [800, 602, 404, 206]}, "b": {"300 K": [756, 558, 362, 172], "600 K": [806, 608, 409, 207], "900 K": [831, 632, 434, 234]}, "c": {"300 K": [694, 495, 297, 100], "600 K": [753, 555, 356, 160], "900 K": [802, 604, 406, 212]}}, "conductivity_over_relaxation_time_1e18_per_ohm_m_s": {"300 K": [0.0037, 0.037, 0.36, 3.1], "600 K": [0.0025, 0.025, 0.25, 2.2], "900 K": [0.0018, 0.018, 0.18, 1.7]}, "conductivity_over_relaxation_time_by_axis_1e18_per_ohm_m_s": {"a": {"300 K": [0.0039, 0.039, 0.38, 3.0], "600 K": [0.0026, 0.025, 0.25, 2.2], "900 K": [0.0018, 0.018, 0.18, 1.6]}, "b": {"300 K": [0.0016, 0.016, 0.17, 1.9], "600 K": [0.0016, 0.016, 0.16, 1.6], "900 K": [0.0014, 0.014, 0.14, 1.3]}, "c": {"300 K": [0.0055, 0.055, 0.54, 4.4], "600 K": [0.0034, 0.034, 0.33, 2.8], "900 K": [0.0023, 0.023, 0.23, 2.1]}}, "fermi_level_below_the_valence_band_top_eV": {"300 K": [-0.16, -0.1, -0.04, 0.04], "600 K": [-0.37, -0.25, -0.13, 0.0], "900 K": [-0.6, -0.42, -0.24, -0.05]}, "conductivity_mass_in_electron_masses": {"300 K": [7.6, 7.6, 7.8, 9.1], "600 K": [11, 11, 11, 13], "900 K": [15, 15, 15, 17]}, "seebeck_mass_in_electron_masses": {"300 K": [5.0, 5.0, 5.0, 4.7], "600 K": [4.2, 4.2, 4.2, 3.9], "900 K": [3.8, 3.8, 3.8, 3.7]}, "highest_power_factor_over_relaxation_time_1e10_W_per_m_K2_s": {"300 K": 5.2, "600 K": 6.9, "900 K": 7.8}, "doping_at_that_power_factor_per_cm3": {"300 K": 5e+20, "600 K": 8e+20, "900 K": 1e+21}, "seebeck_coefficient_at_that_power_factor_microvolt_per_K": {"300 K": 170, "600 K": 192, "900 K": 216}, "gap_of_these_bands_eV": 7.57}, "structure": {"cell": {"a": 14.031, "b": 17.374, "c": 5.054}, "sites": [["Si", "4a", 0, 0.1218, 0], ["Si", "4a", 0, 0.2262, 0.5], ["Si", "8b", 0.2043, 0.0487, 0.0664], ["Si", "8b", 0.2061, 0.2887, 0.5673], ["O", "4a", 0, 0.1535, 0.6996], ["O", "4a", 0, 0.1945, 0.1996], ["O", "8b", 0.0925, 0.279, 0.5477], ["O", "8b", 0.0924, 0.0692, 0.0478], ["O", "8b", 0.2288, 0.0193, 0.3607], ["O", "8b", 0.2322, 0.3767, 0.4992], ["O", "8b", 0.2414, 0.2688, 0.8633]], "relaxed_in": "r²SCAN", "starting_structure": "a calculated one from the Materials Project"}, "ground_state": {"method": "r²SCAN", "program": "dft", "energy_above_hull_meV_per_atom": 13, "magnetic_order": "none"}, "notes_on_the_results": {"notes": ["The holes are so heavy that they may hop rather than move in bands, which the calculation assumes.", "The bands are r²SCAN's, corrected by a fit to HSE06's own levels at 35 k-points. Near the edges the fit misses a point that is left out of it by about 4 meV, on average.", "The bands have a gap of 7.57 eV, against a gap of 6.48 eV in r²SCAN with spin–orbit coupling.", "Within 0.3 eV of their top, the valence bands have maxima at Γ (one valley), at the zone-boundary point k = (0, 1, 0) (one valley, 0.03 eV lower), at the zone-boundary point k = (0, 0, 0.5) (one valley, 0.09 eV lower), at the zone-boundary point k = (0, 1, 0) (one valley, 0.14 eV lower) and further off at other points. Here k is in the reciprocal axes of the conventional cell. Valleys with a barrier of under 15 meV between them count as one. Where two bands cross, the interpolation can make the crossing look like a valley.", "The sums count the calculated bands' states within 1.2 eV of the band edges, with BoltzTraP2's limit on the Fermi function's argument (fd._FD_XMAX) set to 60. For the second set, our script finds the mean squared velocity at each energy in bins of 0.005 meV, on up to eight randomly shifted k-meshes.", "BoltzTraP2 interpolated the bands from 208 k-points that symmetry leaves distinct, and misses further points near the edges by about 1 meV. The crystal's lattice planes lie up to 10.9 Å apart, so each k-point near a band edge was put on a line of 12 across the zone, at right angles to those planes. As a check, the sums were repeated with lines of half as many, with other random shifts. That changes the given tables of Seebeck coefficients and conductivities by 1% or less, with a coefficient's size taken as at least 86 μV/K and at most 500.", "The highest power factor is sought among the dopings of 10¹⁷ to 10²¹ per cm³ that give the coefficient the carriers' own sign, and leave the Fermi level within 0.5 eV of the gap. At 900 K it is still rising at one of those limits.", "The remaining notes are on the crystal's structure and ground state.", "The crystal lies 13 meV per atom above another structure of this formula, a measured one (COD 9005017) in space group P3_221."]}, "run_times": {"this_property": ["r²SCAN+SOC single point with band energies, 4 runs (36 atoms, 16 k-points): from 26 s (bands at 13 k-points) to 2.3 min (bands at 51 k-points) on 16 vCPUs, summing to 4.3 min.", "Gaussian-process model of a hybrid's correction to the bands, 3 runs: 1 to 3 s each on 4 vCPUs (AMD EPYC), summing to 7 s.", "HSE06+SOC single point with band energies, 4 runs (36 atoms, 8 k-points, light settings): from 5.1 min (bands at 6 k-points) to 7.1 min (bands at 9 k-points) on 32 vCPUs (Intel Xeon), summing to 24 min.", "r²SCAN+SOC single point with band energies, 2 runs (36 atoms, 16 k-points, bands at 77 k-points): 5.6 to 7.4 min each on 16 vCPUs (Intel Xeon).", "BoltzTraP2, band interpolation and Boltzmann transport, 2 runs (36 atoms, 42 bands): 32 s (208 irreducible k-points) and 33 s (129 irreducible k-points) on 4 vCPUs (AMD EPYC).", "BoltzTraP2, band interpolation and search for valleys (36 atoms, 42 bands, 60 irreducible k-points): 3 s on 4 vCPUs (AMD EPYC).", "Together these used 17 vCPU-hours."]}}